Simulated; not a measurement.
{"formula": "CaRu2O6", "space_group": "P-31m", "property": "refractive index and optical absorption", "method": {"name": "r²SCAN by independent particles, moved to HSE06's gap, without excitons, local fields, phonons or spin–orbit coupling", "program": "dft", "known_error": "We have no test on magnets, and in our tests on 54 other crystals with direct gaps over 1.2 eV, it missed the refractive index measured below the gap by 3% on average."}, "notes": ["In a magnet one shift for all transitions is crude, and those within an ion's own shell, which colour many such crystals, are missing.", "The onsets share the error of HSE06's gap. In our one test on a magnet of a 4d or 5d metal HSE06's gap was about 2 eV wider than the measured one, and in 44 magnetic insulators of 3d metals it missed by 0.7 eV on average.", "The remaining notes are on the crystal's structure and ground state.", "r²SCAN can choose the wrong magnetic order, or give one to a crystal that really has none."], "caution": "The crystal's structure or ground state is in some doubt; see the notes after the results.", "values": {"refractive_index_at_long_wavelengths": 2.59, "electronic_permittivity": 6.69, "refractive_index_at_589_nm": 3.01, "refractive_index_at_589_nm_by_polarisation": {"across c": 3.2, "along c": 2.58}, "birefringence_at_long_wavelengths": 0.427, "birefringence_at_589_nm": 0.611, "abbe_number": null, "onset_of_direct_absorption_at_1_per_μm_eV": 2.52, "onset_above_band_gap_eV": 0.16, "onset_of_direct_absorption_at_10_per_μm_eV": 2.57, "direct_absorption_at_589_nm_per_μm": 0, "efficiency_of_an_ideal_solar_cell_0.5_μm_thick_by_direct_absorption_percent": 11.3}, "structure": {"cell": {"a": 5.176, "c": 4.905}, "sites": [["Ca", "1a", 0, 0, 0], ["Ru", "2d", "1/3", "2/3", 0.5], ["O", "6k", 0.3714, 0, 0.2868]], "relaxed_in": "r²SCAN", "starting_structure": "a calculated one from the Alexandria database"}, "ground_state": {"method": "r²SCAN", "program": "dft", "energy_above_hull_meV_per_atom": 0, "magnetic_order": "antiferromagnetic"}, "notes_on_the_results": {"notes": ["Every transition is moved up by 1.26 eV, which makes the least direct gap 2.52 eV, as in HSE06. The band gap in HSE06 is 2.36 eV, and without phonons nothing is absorbed between the two.", "The transition across r²SCAN's least direct gap is weak: its Kane energy 2|p|²/m is 0.24 eV, as a mean over polarisations (0.25 across c and 0.21 along c). Several states lie at each end, and the Kane energy is summed over those at one end. The first transition at that point whose mean Kane energy is 1 eV or more lies 3.03 eV higher. But absorption is strong just above that gap, so the transition across the least direct gap doesn't describe the edge.", "Up to 10 eV, the mean ε₂, smoothed, has peaks of 14 at 3.0 eV, 6.8 at 4.7 eV, 6.2 at 7.2 eV and 10 at 8.2 eV.", "The mean index rises by 1.0044 from 656 to 486 nm, for an Abbe number of 2.0, which doesn't count, since the crystal absorbs at or near those wavelengths.", "Sunlight (AM1.5G) offers 8.1 mA/cm² above the band gap of 2.36 eV, of which a film 500 nm thick on a mirror, with no reflection at its front, absorbs 6.0. With only the radiative loss of a perfect absorber with that gap, a film's efficiency would be 11.3%.", "The remaining notes are on the crystal's structure and ground state.", "Without a U, the gap in r²SCAN of a compound with moments on an open d shell can be several times too narrow.", "The ground state leaves out spin–orbit coupling, which is strong on Ru, and can change or remove the moments, and with them the order and any gap."]}, "run_times": {"this_property": ["HSE06 single point with band energies (18 atoms, 48 k-points, bands at 3 k-points, spin-polarised): 82 s on 16 vCPUs (AMD EPYC).", "r²SCAN single point with independent-particle optics, 2 runs (18 atoms, 196 k-points, spin-polarised): 20 s (1 k-point for the optics, 54 empty bands) and 6.7 min (81 empty bands) on 16 vCPUs (AMD EPYC).", "Together these used 2.2 vCPU-hours."]}}